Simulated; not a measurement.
{"formula": "Rb2MnSe2", "space_group": "Ibam", "property": "orbital make-up of the electronic states", "method": {"name": "r²SCAN+rVV10, with Löwdin's projections of the states", "program": "our DFT code", "known_error": "In our tests on 61 crystals, our DFT code and VASP agreed within 0.05 eV on a centre and 1 point on a share nine times in ten, but another choice of orbitals often changes a share by 10 to 60% of itself, and typically moves a centre by 0.1 eV, or by 0.3 for an early metal's d and 0.7 for a metal's p."}, "notes": ["Our DFT code projects the states on free atoms' orbitals, made orthogonal by Löwdin's method, and our own script averages over energy, so counts and shares are approximate.", "A shell's centre is the mean energy of the middle 80% of its filled states, over all its element's atoms, and its marks are the means around their 10% and 90% points. Its count includes its share of the bonds, so a formally empty shell has one too.", "Energies are from the valence-band top, and states are counted down to −12 eV, or −17 for Rb 4p and Se 4p. A shell may have gaps between its marks, so its centre is a mean and needn't be a level. Weight in a distant band can pull a mark far out, and the centre too.", "The shares of the highest filled and the lowest empty state are means over any states that are degenerate with them. Those within 0.3 eV can differ, since a flatter band nearby can outweigh that state.", "These states are calculated without spin–orbit coupling, which would split Rb 4p and Se 4p.", "The remaining notes are on the crystal's structure and ground state.", "Without a U, the gap in r²SCAN+rVV10 of a compound with moments on an open d shell can be several times too narrow.", "r²SCAN+rVV10 can choose the wrong magnetic order, or give one to a crystal that really has none."], "caution": "Some of these results are doubtful; see the notes after them.", "values": {"filled_shells": {"Rb 4p": {"electrons_per_atom": 6.0, "centre_eV": -10.97, "lower_mark_eV": -11.3, "upper_mark_eV": -10.8}, "Mn 3d": {"electrons_per_atom": 5.4, "centre_eV": -2.24, "lower_mark_eV": -3.1, "upper_mark_eV": -0.4}, "Se 4p": {"electrons_per_atom": 5.2, "centre_eV": -1.66, "lower_mark_eV": -3.2, "upper_mark_eV": -0.3}}, "shares_within_0.3_eV_of_the_valence_band_top_percent": {"Se 4p": 67, "Mn 3d": 28, "the rest": 5}, "shares_within_0.3_eV_of_the_conduction_band_bottom_percent": {"Mn 3d": 10, "Se 4p": 1, "the rest": 88}, "shares_of_the_highest_filled_state_percent": {"Se 4p": 72, "Mn 3d": 24, "the rest": 4}, "shares_of_the_lowest_empty_state_percent": {"Mn 3d": 1, "the rest": 99}}, "structure": {"cell": {"a": 7.274, "b": 13.673, "c": 6.466}, "sites": [["Rb", "8j", 0.1624, 0.3532, 0], ["Mn", "4a", 0, 0, 0.25], ["Se", "8j", 0.1888, 0.1023, 0]], "relaxed_in": "r²SCAN+rVV10", "starting_structure": "a measured one from the Crystallography Open Database"}, "ground_state": {"method": "r²SCAN+rVV10", "program": "our DFT code", "energy_above_hull_meV_per_atom": 0, "magnetic_order": "antiferromagnetic"}, "notes_on_the_results": {"notes": ["The highest energy at which Rb 4p holds most of the states is −10.64 eV, and the next band begins 6.90 eV above that.", "The rest of the states lies in shells that aren't named, such as most elements' outer s, or in no orbital, as between the atoms. At the conduction-band bottom it is so large that the named shells are a poor description. Most metals' empty p shells aren't projected on, so their neighbours' counts and shares take in part of that weight."]}, "run_times": {"this_property": ["Our DFT code, r²SCAN+rVV10 single point with density of states (10 atoms, 5×5×5 k-mesh, 10×10×10 k-mesh for the density of states, spin-polarised): 90 s on 16 vCPUs (AMD EPYC)."]}}